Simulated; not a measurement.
{"formula": "Cu2HfTe2S", "space_group": "C2/m", "property": "spin–orbit splittings at the band edges", "method": {"name": "r²SCAN with spin–orbit coupling", "program": "dft", "known_error": "In our tests on 11 semiconductors with no atom heavier than tellurium, r²SCAN's split-off energies were typically 5% under the measured ones (in Carrier and Wei, arXiv:cond-mat/0403409), while its gaps are usually too narrow, and its spin splittings have had only one test against measurement (Sakano et al., arXiv:1205.3005)."}, "notes": ["The bands, and so the gap, were made self-consistent with spin–orbit coupling, with no atom moved.", "The remaining notes are on the crystal's structure and ground state.", "r²SCAN puts Cu's and Ag's filled d levels too high, so such a compound's gap is typically 0.6 to 1.1 eV too narrow, and can close."], "values": {"r²SCAN_gap_without_the_coupling_eV": 0.05, "r²SCAN_gap_with_the_coupling_eV": 0.0}, "structure": {"cell": {"a": 20.422, "b": 3.977, "c": 7.238, "beta": 103.85}, "sites": [["Cu", "4i", 0.0536, 0, 0.1445], ["Cu", "4i", 0.2872, 0, 0.5806], ["Hf", "4i", 0.3565, 0, 0.9692], ["Te", "4i", 0.0689, 0, 0.7899], ["Te", "4i", 0.2511, 0, 0.2164], ["S", "4i", 0.403, 0, 0.6972]], "relaxed_in": "r²SCAN", "starting_structure": "a calculated one from the Open Quantum Materials Database"}, "ground_state": {"method": "r²SCAN", "program": "dft", "energy_above_hull_meV_per_atom": 53, "magnetic_order": "none"}, "notes_on_the_results": {"notes": ["With the coupling any gap is under 0.05 eV in this functional, so there are no band edges to tell of.", "HSE06 with the coupling keeps a gap, of 0.31 eV."]}, "run_times": {"this_property": ["r²SCAN+SOC single point with band energies (12 atoms, 120 k-points, with a search for the band edges over many further k-points): 36 s on 16 vCPUs (AMD EPYC)."]}}